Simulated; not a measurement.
{"formula": "Sr2LaMoO6", "space_group": "P2_1/c", "property": "band gap", "method": {"name": "HSE06, without phonons or spin–orbit coupling", "program": "dft", "known_error": "In our one test on a magnet of a 4d or 5d metal HSE06's gap was about 2 eV wider than the measured one, and in 44 magnetic insulators of 3d metals it missed by 0.7 eV on average."}, "notes": ["Whether the gap is direct is judged in the zone of the magnetic cell, which is twice as large as the crystal's primitive cell and folds its bands.", "An atomic sphere holds only a third to three quarters of a 4d or 5d ion's spin.", "The remaining notes are on the crystal's structure and ground state.", "The gap in r²SCAN+U may be too narrow, but a U on Mo or W can also open a gap in a crystal that is really a metal.", "r²SCAN+U can choose the wrong magnetic order, or give one to a crystal that really has none.", "A U can give moments to a compound with one d electron that really has none, as it does the metal SrVO₃, and VO₂, whose ions really pair."], "caution": "Some of these results are doubtful; see the notes after them.", "structure": {"cell": {"a": 5.903, "b": 6.074, "c": 10.156, "beta": 125.03}, "sites": [["Sr", "4e", 0.2688, 0.0461, 0.749], ["La", "2a", 0, 0, 0], ["Mo", "2d", 0.5, 0, 0.5], ["O", "4e", 0.1809, 0.0362, 0.2827], ["O", "4e", 0.281, 0.6928, 0.0503], ["O", "4e", 0.3756, 0.2311, 0.0623]], "relaxed_in": "r²SCAN+U (U = 2.7 eV on Mo)", "starting_structure": "a calculated one from the Alexandria database"}, "values": {"band_gap_eV": 1.56, "gap_type": "indirect", "least_direct_gap_eV": 1.63, "sizes_of_the_largest_moments_within_atomic_spheres_μB": {"Mo": 0.51}}, "ground_state": {"method": "r²SCAN+U", "program": "dft", "energy_above_hull_meV_per_atom": 47, "band_gap_eV": 1.21, "magnetic_order": "antiferromagnetic"}, "notes_on_the_results": {"notes": ["HSE06 can hold up moments and open a false gap in a compound of a 4d or 5d metal that is really a metal, as many ruthenates and molybdates are."]}, "run_times": {"this_property": ["HSE06 single point with band energies, 2 runs (40 atoms, 18 k-points, bands at 8 k-points, spin-polarised): 69 s to 1.7 min each on 32 vCPUs (AMD EPYC).", "PBEsol+U single point, 2 runs (40 atoms, 4 k-points, spin-polarised): 22 to 26 s each on 4 vCPUs (AMD EPYC).", "PBEsol+U search for the lowest filling of the orbitals (40 atoms, 4 k-points, spin-polarised, light settings): 4.1 min on 4 vCPUs (AMD EPYC).", "Together these used 1.8 vCPU-hours."]}}